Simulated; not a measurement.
{"formula": "Bi6ZnO7(PO4)2", "space_group": "C2", "property": "point defect", "of": {"defect": "Li on Zn's site"}, "method": {"name": "HSE06 supercell at one k-point, with the atoms held where r²SCAN left them after a search in PBEsol, and corrected for its size", "program": "VASP 6.6.1, with our DFT code for the band gap and the permittivities, and pydefect 0.10.1 for the correction", "known_error": "Only two deep acceptors' levels were checked, which were 0.06 and 0.13 eV deeper than measured."}, "notes": ["Charges from +3 to −1 were calculated, in a supercell of 144 atoms whose images lie 11.2 Å apart. There, at one mean-value k-point, away from Γ, VASP relaxed 19 defect structures with PBEsol, and then, with r²SCAN, the best at each charge that the defect held. A relaxation stops, often at its first step in the second functional, once it is predicted to gain under 4 meV more in the first or 8 meV in the second, and that gain is counted. One that runs out of steps may have up to 50 meV left. The size correction (after Kumagai and Oba) uses a static permittivity of 20 to 38 by axis.", "Only the nearest neighbours are listed, so longer bonds may be left out.", "In such a compound of Bi, HSE06's gap may be too wide as well as too narrow, and the levels' depths err with it.", "The remaining notes are on the crystal's structure and ground state.", "With spin–orbit coupling a gap in r²SCAN is usually too narrow, so it needn't be nearer the real one than the gap without."], "caution": "Some of these results are doubtful; see the notes after them.", "values": {"host_band_gap_eV": 4.06, "stable_charges": null, "transition_levels": [{"charges": "+2/-1", "above_valence_band_eV": null, "below_conduction_band_eV": null}]}, "structure": {"cell": {"a": 15.232, "b": 5.456, "c": 17.123, "beta": 104.6}, "sites": [["Bi", "4c", 0.0219, 0, 0.4039], ["Bi", "4c", 0.0278, 0.543, 0.7444], ["Bi", "4c", 0.0709, 1.0072, 0.924], ["Bi", "4c", 0.0958, 0.5032, 0.0881], ["Bi", "4c", 0.1429, 0.0201, 0.244], ["Bi", "4c", 0.2083, 0.4855, 0.3904], ["Zn", "4c", 0.1893, 0.9761, 0.77], ["P", "4c", 0.1389, 0.4371, 0.5754], ["P", "4c", 0.2163, 0.4667, 0.8979], ["O", "2a", 0, 0.26, 0], ["O", "2a", 0, 0.7502, 0], ["O", "4c", 0.0229, 0.7373, 0.1612], ["O", "4c", 0.0327, 0.2333, 0.1595], ["O", "4c", 0.0516, 0.3837, 0.6044], ["O", "4c", 0.0688, 0.911, 0.7099], ["O", "4c", 0.0924, 0.7201, 0.3375], ["O", "4c", 0.0944, 0.2102, 0.3365], ["O", "4c", 0.1409, 0.2719, 0.5026], ["O", "4c", 0.1438, 0.7087, 0.5553], ["O", "4c", 0.1754, 0.6945, 0.8462], ["O", "4c", 0.176, 0.4502, 0.9706], ["O", "4c", 0.1808, 0.2386, 0.8438], ["O", "4c", 0.1795, -0.0239, 0.0835], ["O", "4c", 0.2063, 0.4034, 0.2646], ["O", "4c", 0.2222, 0.3598, 0.6449]], "relaxed_in": "r²SCAN", "starting_structure": "a calculated one from the Materials Project"}, "ground_state": {"method": "r²SCAN", "program": "our DFT code", "energy_above_hull_meV_per_atom": 0, "magnetic_order": "none"}, "notes_on_the_results": {"notes": ["VASP then ran HSE06 on four of the defect's structures and on the perfect cell, with the atoms held. Those are the states that were stable in r²SCAN or might become so, and the hybrid hasn't tested any other charge. The valence-band top is the perfect cell's highest level, moved by r²SCAN's step from its k-point to the true top, and the gap of 4.1 eV is HSE06's by our DFT code. These values leave out spin–orbit coupling, which narrows the ground state's gap by 0.39 eV.", "The study in r²SCAN has these doubts. The closed shell at a charge of +1 came out unstable beside a stable open one, from whose structure it wasn't started. So a lower form or spin of it may have been missed, and its energy and levels aren't settled. The hybrid ran only on its structures, so a level beside a charge of +1 isn't settled here either.", "As the Fermi level rises through the gap, the defect's charge seems to go from +2 to −1. (+2/−1) isn't settled, and came out 0.99 eV above the valence-band top and 3.07 eV below the conduction-band bottom. It takes more than one electron at once (negative U), and there the charge +1 lies 0.09 eV higher and 0 lies 0.54 eV higher.", "Counting from the valence-band top, the study from r²SCAN's energies, in the same gap, has (+2/−1) at 0.91 eV. Not all of that study's levels are settled.", "At a charge of −1, it has 4 O at 1.88 to 1.98 Å, where Zn had 4 O at 1.87 to 2.06 Å, and 3 O atoms have moved 0.9 Å off their sites. At a charge of +2, with one unpaired electron and 86% of the atoms' spin on two O, it has 5 O at 1.84 to 2.04 Å, where Zn had 4 O at 1.87 to 2.06 Å, and lies 0.3 Å off the site, and one O atom has moved 2.4 Å towards the defect's site, and two O have formed a bond of 1.36 Å.", "At a charge of +2, HSE06 leaves a force of 1.5 eV/Å, net of any in the perfect cell, on an atom, so that state might gain up to some tenths of an eV by relaxing.", "The remaining notes are on the crystal's structure and ground state.", "The ground state's band edges weren't searched for again with spin–orbit coupling, so its gap with that may be too wide.", "Without spin–orbit coupling, a wide gap in r²SCAN of an oxide of Bi is typically within about 10% of the measured edge of absorption."]}, "run_times": {"this_property": ["Our DFT code, r²SCAN single point, 2 runs (48 atoms): 20 s (25 k-points) and 49 s (80 k-points) on 16 vCPUs (AMD EPYC).", "Our DFT code, HSE06 single point with band energies (48 atoms, 12 k-points, bands at 5 k-points): 7.1 min on 32 vCPUs (AMD EPYC).", "Our DFT code, r²SCAN single point with band energies (48 atoms, 36 k-points, bands at 4 k-points): 28 s on 16 vCPUs (AMD EPYC).", "Our DFT code, r²SCAN DFPT Γ-point phonons, permittivity and Born charges with their ground state (48 atoms, 25 k-points, further k-points of its own for the field's response): 9.5 min on 16 vCPUs (AMD EPYC).", "pydefect, finite-size charge corrections, 33 runs: 2 to 7 s each on 4 vCPUs (AMD EPYC), summing to 1.9 min.", "Its runs, timed or not, include those on the perfect crystal, and the semilocal search for the defect's structures."]}}